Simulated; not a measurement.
{"formula": "BaAuN", "space_group": "C2/m", "property": "Bader charges", "method": {"name": "r²SCAN+rVV10, with Bader's analysis of the density", "program": "our DFT code", "known_error": "In our tests on over 100 crystals, our DFT code's and VASP's mean charges of an element differed by 0.01 e in the median, and by about 0.3 e at most, in perchlorates, where our DFT code's match a calculation with all the electrons."}, "notes": ["A Bader charge is not an oxidation state: in a salt it's usually smaller, and in an alloy it also counts how the atoms share the space.", "Our own script averages the atoms' charges, and gives any maximum of the density on a bond between two like atoms of a non-metal or metalloid to those atoms.", "Electrons between the atoms, as in an electride, count as an atom's unless the density has a maximum there.", "The values leave out spin–orbit coupling."], "caution": "The crystal's structure or ground state is in some doubt; see the notes after the results.", "structure": {"cell": {"a": 8.166, "b": 4.513, "c": 8.093, "beta": 106.77}, "sites": [["Ba", "4i", 0.0811, 0, 0.2909], ["Au", "4i", 0.3273, 0, 0.9677], ["N", "4i", 0.422, 0, 0.4672]], "relaxed_in": "r²SCAN+rVV10", "starting_structure": "a calculated one from the Alexandria database"}, "values": {"mean_charges_e": {"Ba": 1.39, "Au": -0.7, "N": -0.69}, "mean_basin_volumes_Å3": {"Ba": 26.5, "Au": 28.7, "N": 16.2}}, "ground_state": {"method": "r²SCAN+rVV10", "program": "our DFT code", "energy_above_hull_meV_per_atom": 77, "magnetic_order": "antiferromagnetic"}, "repeats": [{"of": "Bader's analysis", "report": ["The program critic2 divided VASP's r²SCAN+rVV10 density of our DFT code's structure among the atoms by Bader's method.", "Bader charges, in e, as each element's mean: Ba +1.39, Au −0.69 and N −0.69."]}], "notes_on_the_results": {"notes": ["The remaining notes are on the crystal's structure and ground state.", "The crystal's relaxation began in space group P-1 with 6 atoms in the primitive cell, and ended within 0.03 Å of the higher symmetry of space group C2/m.", "Only some starts reach its moments, and DFT often gives such a metal moments that the real one lacks, so this one's may not be real.", "The ground state's bands, in r²SCAN+rVV10, touch or overlap only slightly, and that functional can close a real gap."]}, "run_times": {"this_property": ["Our DFT code, r²SCAN+rVV10 single point with Bader charges (12 atoms, 300 k-points, spin-polarised): 59 s on 16 vCPUs (AMD EPYC)."]}}